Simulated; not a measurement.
{"formula": "NiAu2GeO4", "space_group": "P2/m", "property": "band gap and magnetic moments under pressure", "method": {"name": "r²SCAN+U (U = 2.4 eV on Ni), from cells of slightly less and more volume with the shape and atoms relaxed, at 0 K", "program": "dft", "known_error": "In our tests of r²SCAN on nine mostly stiff crystals without moments, the gap's dE/d ln V was on average 1.0 eV from the measured one and its dE/dP 7 meV per GPa, though a soft crystal's error per GPa can be many times that, and those tests say nothing of a magnet's slopes."}, "notes": ["The remaining notes are on the crystal's structure and ground state.", "The ground state's two gaps alone don't show whether spin–orbit coupling has inverted the bands.", "In our tests on oxides of divalent Mn or Ni, the gap in r²SCAN with a U was mostly too narrow, by up to 1.8 eV.", "r²SCAN+U can choose the wrong magnetic order, or give one to a crystal that really has none."], "caution": "Some of these results are doubtful; see the notes after them.", "structure": {"cell": {"a": 5.226, "b": 2.977, "c": 6.428, "beta": 107.55}, "sites": [["Ni", "1a", 0, 0, 0], ["Au", "1f", 0, 0.5, 0.5], ["Au", "1g", 0.5, 0, 0.5], ["Ge", "1e", 0.5, 0.5, 0], ["O", "2m", 0.4096, 0, 0.161], ["O", "2n", 0.1369, 0.5, 0.8411]], "relaxed_in": "r²SCAN+U (U = 2.4 eV on Ni)", "starting_structure": "a calculated one, made by putting other elements into a structure from the Materials Project or the Crystallography Open Database and relaxing it with the learned potential PET-OMat"}, "values": {"gap_slope_with_pressure_meV_per_GPa": 7.9, "gap_slope_with_log_volume_eV": -1.32, "least_direct_gap_slope_with_log_volume_eV": -2.43, "log_moment_slope_with_log_volume": 0.01, "hydrostatic_bulk_modulus_GPa": 168}, "ground_state": {"method": "r²SCAN+U", "program": "dft", "energy_above_hull_meV_per_atom": 22, "band_gap_eV": 0.18, "band_gap_with_spin_orbit_eV": 0.15, "magnetic_order": "antiferromagnetic"}, "notes_on_the_results": {"notes": ["With 1% less and more volume (steps of 0.01 in ln V), and the shape and atoms relaxed, in the same magnetic order, the pressure changes by +1.72 and −1.64 GPa, which is a bulk modulus of 168 GPa. Each 1% of volume changes a by 0.41%, b by 0.43% and c by 0.15%, and the angles too.", "The r²SCAN+U gap changes by +13 meV when squeezed and by −13 meV when stretched, so dE/d ln V is −1.32 eV and dE/dP is 7.9 meV per GPa.", "The least direct gap changes by +25 meV when squeezed and by −24 meV when stretched, so its dE/d ln V is −2.43 eV and its dE/dP is 14.5 meV per GPa.", "The integral of the spin density's size, which is 0.26 μB per atom, changes by −0.02% when squeezed and by +0.01% when stretched, so d ln m/d ln V is 0.01.", "Spin–orbit coupling may invert the bands, and these values, which leave it out, could then be far off."]}, "run_times": {"this_property": ["r²SCAN+U relaxation in a fixed cell, 7 runs (16 atoms, 192 k-points, spin-polarised): from 22 s (1 step) to 45 s (4 steps) on 16 vCPUs (AMD EPYC), summing to 3.8 min.", "r²SCAN+U single point with band energies, 3 runs (16 atoms, 192 k-points, bands at 204 k-points, spin-polarised): 29 to 50 s each on 16 vCPUs (AMD EPYC), summing to 1.9 min.", "Together these used 90 vCPU-minutes."]}}